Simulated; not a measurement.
{"formula": "Ca4Hf4O11", "space_group": "Pm", "property": "orbital make-up of the electronic states", "method": {"name": "r²SCAN, with Löwdin's projections of the states", "program": "our DFT code", "known_error": "In our tests on 61 crystals, our DFT code and VASP agreed within 0.05 eV on a centre and 1 point on a share nine times in ten, but another choice of orbitals often changes a share by 10 to 60% of itself, and typically moves a centre by 0.1 eV, or by 0.3 for an early metal's d and 0.7 for a metal's p."}, "notes": ["Our DFT code projects the states on free atoms' orbitals, made orthogonal by Löwdin's method, and our own script averages over energy, so counts and shares are approximate.", "A shell's centre is the mean energy of the middle 80% of its filled states, over all its element's atoms, and its marks are the means around their 10% and 90% points. Its count includes its share of the bonds, so a formally empty shell has one too.", "What a shell has below the lowest energy that is counted, as in the 2s bands of N, O and F, is left out, so its count can be short.", "Energies are from the valence-band top, and states are counted down to −12 eV. A shell may have gaps between its marks, so its centre is a mean and needn't be a level. Weight in a distant band can pull a mark far out, and the centre too.", "The shares of the highest filled and the lowest empty state are means over any states that are degenerate with them. Those within 0.3 eV can differ, since a flatter band nearby can outweigh that state.", "The empty d shell of Ca is projected on for the shares, and not for the counts.", "The d shell of Ca is wide enough to take in part of the neighbours' states, so its weight in the filled states can be too high.", "These states are calculated without spin–orbit coupling, which would split Hf 5d."], "caution": "Some of these results are doubtful; see the notes after them.", "structure": {"cell": {"a": 5.575, "b": 7.962, "c": 5.728, "beta": 89.97}, "sites": [["Ca", "1a", 0, 0, 0], ["Ca", "1a", 0.4799, 0, 0.4953], ["Ca", "1b", 0.4967, 0.5, 0.5778], ["Ca", "1b", 0.9656, 0.5, 0.0968], ["Hf", "2c", 0.4896, 0.2503, 0.0442], ["Hf", "2c", 0.989, 0.2503, 0.547], ["O", "1a", 0.5932, 0, 0.0866], ["O", "1a", 0.8892, 0, 0.5868], ["O", "1b", 0.0859, 0.5, 0.5077], ["O", "2c", 0.1902, 0.1968, 0.2475], ["O", "2c", 0.293, 0.1988, 0.7482], ["O", "2c", 0.69, 0.2998, 0.344], ["O", "2c", 0.789, 0.3025, 0.8454]], "relaxed_in": "r²SCAN", "starting_structure": "a calculated one from the Open Quantum Materials Database"}, "values": {"filled_shells": {"Hf 5d": {"electrons_per_atom": 1.8, "centre_eV": -6.32, "lower_mark_eV": -7.5, "upper_mark_eV": -2.9}, "O 2p": {"electrons_per_atom": 5.1, "centre_eV": -5.55, "lower_mark_eV": -7.2, "upper_mark_eV": -4.3}}, "shares_within_0.3_eV_of_the_valence_band_top_percent": {"Hf 5d": 31, "Ca 3d": 15, "O 2p": 15, "the rest": 39}, "shares_within_0.3_eV_of_the_conduction_band_bottom_percent": {"Hf 5d": 69, "Ca 3d": 18, "O 2p": 8, "the rest": 4}, "shares_of_the_highest_filled_state_percent": {"Hf 5d": 33, "O 2p": 17, "Ca 3d": 10, "the rest": 40}, "shares_of_the_lowest_empty_state_percent": {"Hf 5d": 69, "Ca 3d": 20, "O 2p": 8, "the rest": 3}}, "ground_state": {"method": "r²SCAN", "program": "our DFT code", "energy_above_hull_meV_per_atom": 68, "magnetic_order": "none"}, "notes_on_the_results": {"notes": ["The rest of the states lies in shells that aren't named, such as most elements' outer s, or in no orbital, as between the atoms. At the highest filled state it is so large that the named shells are a poor description. Most metals' empty p shells aren't projected on, so their neighbours' counts and shares take in part of that weight.", "The remaining notes are on the crystal's structure and ground state.", "At its size, the gap in r²SCAN is typically 20 to 40% too narrow, by our tests, and can be under half the real one."]}, "run_times": {"this_property": ["Our DFT code, r²SCAN single point with density of states, 2 runs (19 atoms, 120 k-points, 700-point k-mesh for the density of states): 91 to 94 s each on 16 vCPUs (AMD EPYC).", "Of these, the runs added for the analysis of the shells (methods run: r²SCAN) used 24 vCPU-minutes.", "Of these, the runs added for the analysis of the band edges (methods run: r²SCAN) used 25 vCPU-minutes.", "A calculation may also rest on runs that weren't added for it."]}}